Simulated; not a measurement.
{"formula": "Ba6Mo3O14", "space_group": "P3", "property": "magnetic ground state among collinear orders", "method": {"name": "r²SCAN+U (U = 2.7 eV on Mo)", "program": "dft", "known_error": "On oxides and halides with a U in our tests, it told rightly whether a magnet has a net moment or is an antiferromagnet in 158 of 184, missed measured ordered moments by 0.3 μB on average, and gave an order to 10 of 11 that really have none."}, "notes": ["The moments are spins alone, and a site's is that within a sphere whose radius is about 0.4 of its atom's shortest bond. That holds only a third to three quarters of a 4d or 5d ion's spin.", "A label such as Mo3 counts that element's sites, in the structure's order.", "The gap in r²SCAN+U may be too narrow, but a U on Mo or W can also open a gap in a crystal that is really a metal."], "caution": "Some of these results are doubtful; see the notes after them.", "values": {"magnetic_order": "antiferromagnetic", "kind_of_order_is_decided_in_this_method": false, "net_moment_μB_per_formula_unit": 0.0, "site_moments_μB": {"Mo3": [1.1, -1.1]}, "list_of_orders": [{"order": "the ground state's order (spins opposed in all of the Mo3–Mo3 pairs at 5.07 Å and none at 9.78 Å)", "energy_meV_per_magnetic_atom": -5.2}, {"order": "spins opposed in all of the Mo3–Mo3 pairs at 5.07 Å and 2/3 at 9.78 Å", "energy_meV_per_magnetic_atom": -5.2}, {"order": "parallel spins", "energy_meV_per_magnetic_atom": 0}, {"order": "spins opposed in none of the Mo3–Mo3 pairs at 5.07 Å and 2/3 at 9.78 Å", "energy_meV_per_magnetic_atom": 0.0}]}, "structure": {"cell": {"a": 9.785, "c": 5.069}, "sites": [["Ba", "3d", 0.0044, 0.4311, 0], ["Ba", "3d", 0.3286, 0.2318, 0.5406], ["Mo", "1a", 0, 0, 0.0935], ["Mo", "1b", "1/3", "2/3", 0.5609], ["Mo", "1c", "2/3", "1/3", 0.2672], ["O", "1a", 0, 0, 0.7437], ["O", "1b", "1/3", "2/3", 0.2118], ["O", "3d", 0.0596, 0.1917, 0.213], ["O", "3d", 0.2009, 0.7246, 0.685], ["O", "3d", 0.4618, 0.2742, 0.0511], ["O", "3d", 0.523, 0.1281, 0.4827]], "relaxed_in": "r²SCAN+U (U = 2.7 eV on Mo)", "starting_structure": "a calculated one from the Alexandria database"}, "ground_state": {"method": "r²SCAN+U", "program": "dft", "energy_above_hull_meV_per_atom": 94}, "notes_on_the_results": {"notes": ["A second start reached a lower form with another magnetic state, so the kind of order isn't decided.", "By their coarse meshes of k-points, the list's energies can be several meV off.", "Started from a learned potential's guess instead, DFT relaxes the crystal into another form, with space group P1 and 18.38 Å³ per atom, which is 5 meV per atom lower. That form is ferromagnetic, with moments of up to 0.42 μB within atomic spheres.", "Spins are opposed in all of the Mo3–Mo3 pairs at 5.07 Å. The spins form alternating (001) layers, 5.1 Å apart.", "This is the lowest state found from five collinear starts. The list's distances and energies, per magnetic atom, are from rougher runs with fewer k-points, on the structure relaxed from parallel spins. With the full k-points, and relaxed only where that promised a gain, this state lies 5.2 meV per magnetic atom below parallel spins. The list leaves out the state without moments, which lies at +1386. The atoms that count as magnetic here are 1/3 of the Mo.", "The electrons with a U may settle in several states, and this is the lowest that a search found in this cell."]}}